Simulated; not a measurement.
{"formula": "NaHg2UCl6", "space_group": "Fm-3m", "property": "band gap", "method": {"name": "HSE06, without phonons or spin–orbit coupling", "program": "dft", "known_error": "We have no test on such magnets, and in our tests on four magnetic dioxides of actinides HSE06 missed the measured gap by 0.3 eV on average."}, "notes": ["The least direct gap is taken within one spin.", "Spin–orbit coupling, which is left out, splits a partly filled f shell, and may change this gap markedly.", "The remaining notes are on the crystal's structure and ground state.", "The ground state's moments on uranium are the spins alone, without the orbital moments that spin–orbit coupling brings. The real moments on uranium, and their order, may be quite different, or they may vanish.", "r²SCAN+U can choose the wrong magnetic order, or give one to a crystal that really has none."], "caution": "The crystal's structure or ground state is in some doubt; see the notes after the results.", "structure": {"cell": {"a": 10.811}, "sites": [["Na", "4a", 0, 0, 0], ["Hg", "8c", 0.25, 0.25, 0.25], ["U", "4b", 0.5, 0.5, 0.5], ["Cl", "24e", 0.2654, 0, 0]], "relaxed_in": "r²SCAN+U (U = 1 eV on uranium)", "starting_structure": "a calculated one from the Alexandria database"}, "values": {"band_gap_eV": 1.29, "gap_type": "between opposite spins", "valence_top_at": "X", "conduction_bottom_at": "L", "least_direct_gap_eV": 1.38, "least_direct_gap_at": "X", "band_gap_with_spin_orbit_eV": null, "sizes_of_the_largest_moments_within_atomic_spheres_μB": {"U": 1.07}}, "ground_state": {"method": "r²SCAN+U", "program": "dft", "energy_above_hull_meV_per_atom": 152, "band_gap_eV": 0.67, "band_gap_with_spin_orbit_eV": 0.59, "magnetic_order": "ferromagnetic", "kind_of_order_is_decided_in_this_method": false}, "notes_on_the_results": {"notes": ["The valence top is in the minority spin, and the conduction bottom in the other.", "HSE06 with spin–orbit coupling isn't set up here for magnets. The change that the coupling makes in r²SCAN+U would leave a gap of 1.22 eV, but what it does to this partly filled shell there needn't hold in HSE06.", "The remaining notes are on the crystal's structure and ground state.", "The magnetic order is undecided, since the lowest states are too close to rank with confidence. The spins lie 7.6 Å or more apart and hardly couple, so they would be paramagnetic at all but the lowest temperatures.", "The gap depends on the order: in r²SCAN+U and on the same k-points, another state, with opposed spins and no net moment, has a gap that is 0.05 eV wider."]}, "run_times": {"this_property": ["HSE06 single point with band energies, 3 runs (10 atoms, 3×3×3 k-mesh, spin-polarised): from 67 s (bands at 1 k-point) to 89 s (bands at 3 k-points) on 16 vCPUs (Intel Xeon), summing to 3.8 min.", "PBEsol+U single point, 2 runs (10 atoms, 2×2×2 k-mesh, spin-polarised): 7 to 9 s each on 4 vCPUs (Intel Xeon).", "PBEsol+U search for the lowest filling of the orbitals (10 atoms, 2×2×2 k-mesh, spin-polarised, light settings): 1.7 min on 4 vCPUs (Intel Xeon).", "Together these used 68 vCPU-minutes."]}}